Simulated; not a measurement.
{"formula": "CoNi2", "space_group": "C2/c", "property": "magnetic moments under pressure", "method": {"name": "r²SCAN, from cells of slightly less and more volume with the shape and atoms relaxed, at 0 K", "program": "dft", "known_error": "In our tests of r²SCAN on three strongly magnetic metals, the net moment's fall with pressure was within 12% of the measured one in two of them, but three times too small in YFe₂, and in 29 crystals whose d ln m/d ln V was 1 or more, another meta-GGA found no magnetic order in half, and typically differed by a factor of two in the rest."}, "notes": ["The remaining notes are on the crystal's structure and ground state.", "r²SCAN puts the magnetic metals Cr, Fe and Co too low in energy beside many of their compounds, so one that has been made can seem unstable, most of all where that element is among its competing phases.", "r²SCAN can give a metal moments that are too large, or that the real one lacks, and can choose the wrong order."], "structure": {"cell": {"a": 4.229, "b": 7.467, "c": 4.22, "beta": 107.75}, "sites": [["Co", "4e", 0, 0.0822, 0.25], ["Ni", "4e", 0, 0.417, 0.25], ["Ni", "4e", 0, 0.7492, 0.25]], "relaxed_in": "r²SCAN", "starting_structure": "a calculated one from the Alexandria database"}, "values": {"log_moment_slope_with_log_volume": 0.47, "hydrostatic_bulk_modulus_GPa": 220}, "ground_state": {"method": "r²SCAN", "program": "dft", "energy_above_hull_meV_per_atom": 17, "magnetic_order": "ferromagnetic"}, "notes_on_the_results": {"notes": ["With 2% less and more volume (steps of 0.02 in ln V), and the shape and atoms relaxed, in the same magnetic order, the pressure changes by +4.63 and −4.18 GPa, which is a bulk modulus of 220 GPa. Each 1% of volume changes a by 0.28%, b by 0.39% and c by 0.29%, and the angles too.", "The integral of the spin density's size, which is 1.32 μB per atom, changes by −0.92% when squeezed and by +0.95% when stretched, so d ln m/d ln V is 0.47. The net moment changes by −0.022 and +0.024 μB per formula unit.", "The remaining notes are on the crystal's structure and ground state.", "Another structure of this formula, one from Alexandria in space group Immm, lies 11 meV per atom below the crystal."]}, "run_times": {"this_property": ["r²SCAN relaxation in a fixed cell, 9 runs (6 atoms, 1,470 k-points, spin-polarised): from 20 s (1 step) to 35 s (3 steps) on 16 vCPUs (AMD EPYC), summing to 4.3 min."]}}